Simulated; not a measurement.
{"formula": "CaAc2InN", "space_group": "P4/mmm", "property": "Bader charges", "method": {"name": "r²SCAN+rVV10, with Bader's analysis of the density", "program": "our DFT code", "known_error": "In our tests on over 100 crystals, our DFT code's and VASP's mean charges of an element differed by 0.01 e in the median, and by about 0.3 e at most, in perchlorates, where our DFT code's match a calculation with all the electrons."}, "notes": ["A Bader charge is not an oxidation state: in a salt it's usually smaller, and in an alloy it also counts how the atoms share the space.", "Our own script averages the atoms' charges, and gives any maximum of the density on a bond between two like atoms of a non-metal or metalloid to those atoms.", "Electrons between the atoms, as in an electride, count as an atom's unless the density has a maximum there.", "The values leave out spin–orbit coupling."], "values": {"mean_charges_e": {"Ca": 1.3, "Ac": 1.45, "In": -2.21, "N": -2.0}, "mean_basin_volumes_Å3": {"Ca": 15.6, "Ac": 29.0, "In": 50.1, "N": 17.9}}, "structure": {"cell": {"a": 5.338, "c": 4.971}, "sites": [["Ca", "1a", 0, 0, 0], ["Ac", "2e", 0, 0.5, 0.5], ["In", "1c", 0.5, 0.5, 0], ["N", "1b", 0, 0, 0.5]], "relaxed_in": "r²SCAN+rVV10", "starting_structure": "a calculated one from the Alexandria database"}, "ground_state": {"method": "r²SCAN+rVV10", "program": "our DFT code", "energy_above_hull_meV_per_atom": 0, "magnetic_order": "none"}, "run_times": {"this_property": ["Our DFT code, r²SCAN+rVV10 single point with Bader charges (5 atoms, 600 k-points): 14 s on 4 vCPUs (Intel Xeon)."]}}